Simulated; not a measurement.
{"title": "Ta dissolved in Mo₂C", "series": ["Guests in Mo₂C, between the sites", "Guests in Mo₂C, on the Mo site", "Ta in conducting carbides, between the sites", "Ta in conducting carbides, on a metal's site"], "method": "Plane-wave PAW DFT in our DFT code, in a neutral periodic cell of the ideal crystal, of fixed size, at 0 K, with no zero-point energy or spin–orbit coupling. The learned potential PET-OMat-S 1.0 proposed starting structures, and gives none of the values. r²SCAN relaxed them with quicker settings: a 2×2×2 k-mesh, a smearing of 0.2 eV, coarser grids, larger cores for a host's late metals, and plane waves that fade out around 390 eV. r²SCAN's energies are single points at those structures, on a 6×6×5 mesh (interpolated from a coarser one) with that cutoff at 450 eV and a search for lower electronic and magnetic states, and are extrapolated from a smearing of 0.1 eV to none. PBEsol, RPBE and optB86b-vdW gave single points on the coarse mesh, with spin only where r²SCAN has moments and with those structures stretched to each one's own lattice, and take r²SCAN's correction for the mesh. Tantalum has 13 valence electrons.", "definitions": "A solution energy is that of putting one guest atom in the crystal, and is positive where that costs energy. The guest comes from body-centred cubic Ta. A removed host atom goes to a reservoir at either of two limits. Each is where the host meets that pure element (body-centred cubic Mo; diamond) or, if that comes first, where the other element's vacancies cost nothing. Each method has its own limits, which are named as in r²SCAN. These are outer bounds, which ignore antisites, the host's other compounds and any that the guest would form. A relaxation volume is by how much the defect would swell the crystal at a fixed shape (which the bulk modulus also assumes), from the cell's pressure. The strain energy is roughly what that swelling would take off the solution energy, and hasn't been taken off. A route's highest saddle includes the making of any vacancy, and so is its activation energy in equilibrium, along its easiest direction. Routes and sites that aren't listed aren't compared, and may be lower.", "known_errors": "These solution energies haven't been checked against measurements. Interstitials' barriers in compounds haven't been checked against measurements. In compounds, activation energies were on average 51% off the measured ones, and 9 of 10 were too high. That misses our mark for the values. In tests, a final mesh 1.6 times as dense moved 9 solution energies by 0.03 eV on average (0.9% of their size, and 0.06 eV at most). Cells of twice the size moved 15 solution energies by 0.05 eV on average (1.4% of their size, and 0.19 eV at most). VASP in our DFT code's place moved 9 solution energies by 0.01 eV on average (0.3% of their size, and 0.03 eV at most).", "host": {"name": "Mo₂C", "structure": "anti-α-PbO₂ type", "space_group": "Pbcn (60)", "r²SCAN lattice constants, Å": [4.725, 6.052, 5.209], "r²SCAN bulk modulus, GPa": 308, "supercell": "144 sites, at least 12.05 Å from their images", "formation energy, eV per atom": {"r²SCAN": -0.17, "PBEsol": -0.2, "RPBE": -0.18, "optB86b-vdW": -0.19}, "r²SCAN mean Bader charges, e": {"Mo": 0.8, "C": -1.61}, "r²SCAN chemical potentials, in eV from the pure elements'": {"Mo-rich": {"Mo": 0.0, "C": -0.51}, "C-rich": {"Mo": -0.25, "C": 0.0}}}, "sites": {"on the Mo site": {"solution energy, eV": {"against pure Mo": {"r²SCAN": -0.89, "PBEsol": -0.76, "RPBE": -0.76, "optB86b-vdW": -0.78}, "Mo-rich": {"r²SCAN": -0.89, "PBEsol": -0.76, "RPBE": -0.76, "optB86b-vdW": -0.78}, "C-rich": {"r²SCAN": -1.14, "PBEsol": -1.07, "RPBE": -1.04, "optB86b-vdW": -1.06}}, "agreement": "r²SCAN, PBEsol, RPBE and optB86b-vdW put its value against pure Mo from -0.89 to -0.76 eV, a spread of 15% of r²SCAN's value.", "in r²SCAN": {"guest's nearest atoms' distances, Å": {"C": [2.13, 2.14, 2.16]}, "guest's Bader charge, e": 1.34, "guest's Bader volume, Å³": 13.3, "guest's moment, μB": 0.0, "relaxation volume, Å³": 1.9, "those distances in the perfect crystal, Å": {"C": [2.1, 2.1, 2.13]}, "guest's distance from the site, Å": 0.03, "largest move of a host atom, Å": 0.04, "strain energy of the fixed cell, eV": 0.0, "atoms around the guest (x y z from it, Å)": "C -1.24 -0.01 1.73; C -1.24 1.49 -0.90; C 1.16 -1.58 -0.92; Mo 2.29 1.48 0.82; Mo 2.30 -0.01 -1.79; Mo 2.35 -1.57 0.82; Mo -2.44 1.48 0.83; Mo -2.40 -1.55 0.82; Mo -0.03 1.48 2.61; Mo -0.04 1.48 -2.63; Mo -2.44 0.00 -1.78; Mo -0.07 3.03 0.00; Mo -0.08 -1.56 2.61; Mo -0.06 -3.05 -0.01; Mo -0.07 -1.56 -2.62"}}, "added, as an interstitial": {"solution energy, eV": {"r²SCAN": 4.95, "PBEsol": 5.06, "RPBE": 4.98, "optB86b-vdW": 4.86}, "agreement": "r²SCAN, PBEsol, RPBE and optB86b-vdW put it from 4.86 to 5.06 eV, a spread of 4% of r²SCAN's value.", "in r²SCAN": {"form": "The guest is on a site of Mo, 0.06 Å from its centre. Empty or shared site: Mo (3.0 Å from the guest). An atom of Mo (3.2 Å from the guest) lies off the sites, 2.23 Å from an atom of C. An atom of Mo (3.2 Å from the guest) lies off the sites, 2.24 Å from an atom of C.", "guest's nearest atoms' distances, Å": {"C": [2.12, 2.13, 2.14]}, "guest's Bader charge, e": 1.41, "guest's Bader volume, Å³": 13.3, "guest's moment, μB": 0.0, "relaxation volume, Å³": 18.4, "atoms around the guest (x y z from it, Å)": "C -1.07 -1.58 -0.92; C 1.28 1.47 -0.87; C 1.25 -0.02 1.74; Mo -2.31 1.50 0.90; Mo -2.33 -1.56 0.93; Mo -2.65 -0.13 -1.33; Mo 2.46 1.47 0.86; Mo 2.43 -1.57 0.84; Mo 0.06 1.47 2.63; Mo 0.10 3.02 0.00; Mo 2.50 -0.01 -1.77; Mo 0.09 -1.57 2.63; Mo 0.19 1.65 -2.66; Mo 0.10 -3.14 0.08; Mo 0.61 -2.07 -2.30; Mo -1.03 -0.56 -3.02", "strain energy of the fixed cell, eV": 0.18}}}, "compared": {"Mo-rich": {"lowest of these sites": {"r²SCAN": "Mo site", "PBEsol": "Mo site", "RPBE": "Mo site", "optB86b-vdW": "Mo site"}, "each route's highest saddle over the guest on its lowest site, eV": {"as an interstitial": {"r²SCAN": 7.75, "PBEsol": 7.67, "RPBE": 7.55, "optB86b-vdW": 7.43}, "by Mo vacancies": {"r²SCAN": 5.09, "PBEsol": 5.67, "RPBE": 5.04, "optB86b-vdW": 5.36}}, "lowest of these routes": {"r²SCAN": "by Mo vacancies", "PBEsol": "by Mo vacancies", "RPBE": "by Mo vacancies", "optB86b-vdW": "by Mo vacancies"}}, "C-rich": {"lowest of these sites": {"r²SCAN": "Mo site", "PBEsol": "Mo site", "RPBE": "Mo site", "optB86b-vdW": "Mo site"}, "each route's highest saddle over the guest on its lowest site, eV": {"as an interstitial": {"r²SCAN": 8.0, "PBEsol": 7.97, "RPBE": 7.82, "optB86b-vdW": 7.71}, "by Mo vacancies": {"r²SCAN": 4.83, "PBEsol": 5.36, "RPBE": 4.76, "optB86b-vdW": 5.08}}, "lowest of these routes": {"r²SCAN": "by Mo vacancies", "PBEsol": "by Mo vacancies", "RPBE": "by Mo vacancies", "optB86b-vdW": "by Mo vacancies"}}}, "run_times": ["r²SCAN relaxation of the perfect supercell, in our DFT code (144 atoms): 133 s on 16 vCPUs (AMD EPYC).", "r²SCAN single points at the full cutoff, on the fine mesh with a search for lower electronic states, and on the coarse mesh, in our DFT code, 7 runs (144 to 145 atoms): 567 to 3,115 s each on 32 vCPUs (AMD EPYC, AMD EPYC 9755, Intel Xeon).", "single points in PBEsol, RPBE, optB86b-vdW, in our DFT code, 3 runs (144 to 145 atoms): 363 to 1,792 s each on 8 vCPUs (AMD EPYC, AMD EPYC 9755).", "relaxations of a reference crystal or molecule in each functional, in our DFT code, 8 runs (1 to 12 atoms): 5 to 66 s each on 8 vCPUs (AMD EPYC, Intel Xeon).", "a search for single sites' forms with the learned potential PET-OMat-S 1.0, which only proposes structures (144 atoms): 96 s on 4 vCPUs (AMD EPYC).", "r²SCAN relaxations of one site, in our DFT code (144 atoms): 263 s on 8 vCPUs (AMD EPYC).", "a search for forms and paths with the learned potential PET-OMat-S 1.0, which only proposes structures, 2 runs (145 atoms): 1,084 to 1,367 s each on 8 vCPUs (AMD EPYC, Intel Xeon).", "a stretch of the search for the lowest path, which is many r²SCAN relaxations and elastic bands, in our DFT code, 6 runs (145 atoms): 964 to 3,856 s each on 16 vCPUs (AMD EPYC, Intel Xeon)."]}